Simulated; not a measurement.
{"formula": "Ga8SbAs7", "space_group": "F-43m", "property": "point defect", "of": {"defect": "Sb on As's site", "site": ["As", "4b", 0.5, 0.5, 0.5]}, "method": {"name": "HSE06 supercell at one k-point, with the atoms relaxed from where r²SCAN left them after a search in PBEsol, and corrected for its size, with r²SCAN's changes of energy in a larger supercell of 128 atoms", "program": "VASP 6.6.1, with our DFT code for the band gap and the permittivities, and pydefect 0.10.1 for the correction", "known_error": "This sort of defect wasn't checked systematically, but donors' levels deeper than 0.1 eV were 0.3 eV from measured ones on average, and anion vacancies' 0.5 eV; those tests had no larger supercell and no relaxation in the hybrid."}, "notes": ["An electron that might trap itself beside it wasn't sought. Only the nearest neighbours are listed, so longer bonds may be left out. An element's sites are numbered in the order in which the structure lists them.", "The remaining notes are on the crystal's structure and ground state.", "With spin–orbit coupling a gap in r²SCAN is usually too narrow, so it needn't be nearer the real one than the gap without."], "caution": "The crystal's structure or ground state is in some doubt; see the notes after the results.", "values": {"host_band_gap_eV": 0.91, "stable_charges": [0], "transition_levels": []}, "structure": {"cell": {"a": 11.455}, "sites": [["Ga", "16e", 0.1295, 0.1295, 0.1295], ["Ga", "16e", 0.6247, 0.6247, 0.6247], ["Sb", "4a", 0, 0, 0], ["As", "4b", 0.5, 0.5, 0.5], ["As", "24g", 0.0001, 0.25, 0.25]], "relaxed_in": "r²SCAN", "starting_structure": "an ordered model of a disordered alloy, made by putting other elements into a structure from the Materials Project or the Crystallography Open Database and relaxing it with the learned potential PET-OMat"}, "ground_state": {"method": "r²SCAN", "program": "our DFT code", "energy_above_hull_meV_per_atom": 18, "magnetic_order": "none"}, "notes_on_the_results": {"notes": ["Charges from +2 to −2 were calculated, in a supercell of 64 atoms whose images lie 11.5 Å apart. There, at one mean-value k-point, away from Γ, VASP relaxed 30 defect structures with PBEsol, and then, with r²SCAN, the best at each charge that the defect held. A relaxation stops, often at its first step in the second functional, once it is predicted to gain under 4 meV more in the first or 8 meV in the second, and that gain is counted. One that runs out of steps may have up to 50 meV left. The size correction (after Kumagai and Oba) uses a static permittivity of 13.2, from our DFT code's perturbation theory with r²SCAN. That functional gives this crystal a direct gap of only 0.55 eV, so the permittivity is a rough one, from a coarse k-mesh that avoids the points of high symmetry. Each of two sites of As had its own search through the charges. The numbers here are for the site As1, on which the defect costs least in r²SCAN, to within 0.1 eV, in mid-gap.", "VASP then relaxed the perfect cell and one of the defect's structures in HSE06, on the same lattice. The perfect cell's atoms hardly moved. The valence-band top is the perfect cell's highest level, moved by r²SCAN's step from its k-point to the true top, and the gap of 0.9 eV is HSE06's by our DFT code. These values leave out spin–orbit coupling, which narrows the ground state's gap by 0.14 eV.", "With r²SCAN, VASP also relaxed the states that are stable or nearly so in a larger supercell, of 128 atoms whose images lie 16.2 Å apart, and corrected them likewise. That changed their energies by 0.00 eV at 0. HSE06 wasn't run in that cell, and its energies at those charges are given the same changes.", "The defect is neutral at every Fermi level, with no level found in the gap. No positive state was found to be stable in the gap. No negative state was found to be stable in the gap.", "Counting from the valence-band top, the study from r²SCAN's energies, in the same gap, has no level in the gap.", "At a charge of 0, it has 4 Ga at 2.60 Å, where As had 4 Ga at 2.47 Å.", "The defect's own relaxation in HSE06 gained 0.00 eV at 0.", "The levels on the other site are only for information, and are from r²SCAN's energies in the first supercell, counted from HSE06's valence-band top. On As2 it costs 0.04 eV more in mid-gap, and has no level in the gap.", "The remaining notes are on the crystal's structure and ground state.", "Without spin–orbit coupling, a narrow gap in r²SCAN of a compound of Sb, Te, Hg or Tl can be too wide as well as too narrow."]}, "run_times": {"this_property": ["Our DFT code, r²SCAN single point (16 atoms, 3×3×3 k-mesh): 9 s on 4 vCPUs (Intel Xeon Platinum 8488C).", "Our DFT code, HSE06 single point (16 atoms, 4×4×4 k-mesh): 40 s on 16 vCPUs (AMD EPYC).", "Our DFT code, r²SCAN single point with band energies (16 atoms, 4×4×4 k-mesh, bands at 4 k-points): 15 s on 4 vCPUs (Intel Xeon 6975P-C).", "Our DFT code, r²SCAN DFPT permittivity and Born charges with their ground state (16 atoms, 3×3×3 k-mesh): 7.4 min on 4 vCPUs (Intel Xeon Platinum 8175M).", "Our DFT code, r²SCAN DFPT Γ-point phonons with their ground state (16 atoms, 3×3×3 k-mesh): 15 min on 16 vCPUs (AMD EPYC).", "pydefect, finite-size charge corrections, 28 runs: 2 to 3 s each on 4 vCPUs, summing to 70 s.", "Its runs, timed or not, include those on the perfect crystal, and the semilocal search for the defect's structures."]}}